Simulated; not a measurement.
{"formula": "BaLa2FeN4", "space_group": "Cmcm", "property": "relaxed structure and formation energy", "method": {"name": "r²SCAN", "program": "dft", "known_error": "On magnetic metals in our tests, it missed measured formation enthalpies by 0.08 eV per atom and volumes by 2% on average. Its competing phases and elements may have used any of our builds. Put on one zero, their energies agreed within 0.13 meV per atom in nine of ten, but about one magnetic run in fifty ended in another state."}, "notes": ["A learned potential took the relaxation's first steps, and DFT finished it. No distortion of lower symmetry was looked for, except any that an order of spins or orbitals brings, so the crystal may be unstable against one.", "The hull is built from a list of measured and predicted phases of these elements, in the same method. Most of those were relaxed by a learned potential and then loosely by DFT, which in a few left the potential's cell as it was.", "In our tests the cohesive energies of 22 transition metals missed by 0.4 eV per atom on average, and a compound carries its elements' errors in proportion.", "A label such as N1 counts that element's sites, in the structure's order.", "Our list of phases has no other structure of this formula, so none was compared.", "r²SCAN can give a metal moments that are too large, or that the real one lacks, and can choose the wrong order."], "caution": "Some of these results are doubtful; see the notes after them.", "structure": {"cell": {"a": 3.634, "b": 12.585, "c": 12.406}, "sites": [["Ba", "4c", 0, 0.102, 0.25], ["La", "8f", 0, 0.369, 0.045], ["Fe", "4c", 0, 0.8168, 0.25], ["N", "4a", 0, 0, 0], ["N", "4c", 0, 0.3781, 0.25], ["N", "8f", 0, 0.2594, 0.6258]], "relaxed_in": "r²SCAN", "before_relaxation": {"source": "a calculated one from the Alexandria database", "space_group": "Cmcm", "cell": {"a": 3.654, "b": 12.592, "c": 12.355}, "sites": [["Ba", "4c", 0, 0.0978, 0.25], ["La", "8f", 0, 0.3689, 0.0454], ["Fe", "4c", 0, 0.8164, 0.25], ["N", "4a", 0, 0, 0], ["N", "4c", 0, 0.3768, 0.25], ["N", "8f", 0, 0.2592, 0.6264]]}}, "values": {"formation_energy_eV_per_atom": -1.005, "energy_above_hull_meV_per_atom": 86, "cohesive_energy_eV_per_atom": 5.22, "band_gap_eV": 0.0, "states_at_fermi_level_per_eV_per_atom": 0.08, "unenhanced_sommerfeld_coefficient_mJ_per_K2_per_mol_of_atoms": 0.19, "density_g_per_cm3": 6.17, "volume_Å3_per_atom": 17.73, "magnetic_order": "antiferromagnetic", "kind_of_order_is_decided_in_this_method": true, "net_moment_μB_per_formula_unit": 0.0, "dimensions_of_bonding": 3, "is_polar": false, "nearest_neighbours_Å": {"Fe–N": 1.82, "La–N": 2.52, "Ba–N": 2.95}, "neighbours": {"Ba": "8 N (4 at 2.95, 2 at 3.35 and 2 at 3.36 Å) and 2 Fe at 3.26 Å [1 more N at 3.47 Å]", "La": "6 N at 2.52 to 2.63 Å, 2 Fe at 3.19 Å and 5 La (1 at 3.48, 2 at 3.63 and 2 at 3.68 Å) [LaN₆ octahedron, angles 69 to 101°]", "Fe": "4 N (2 at 1.82 and 2 at 1.97 Å) and 4 La at 3.19 Å", "N1": "4 La at 2.52 Å and 2 Ba at 3.36 Å", "N2": "2 Fe at 1.97 Å (134° apart), 2 La at 2.55 Å and 2 Ba at 3.35 Å", "N3": "1 Fe at 1.82 Å, 3 La (1 at 2.53 and 2 at 2.63 Å) and 2 Ba at 2.95 Å"}, "shortest_distances_of_other_pairs_Å": {"Ba–Ba": 3.63, "Fe–Fe": 3.63}, "lowest_mixture_of_other_formulas": [{"formula": "La2FeN3", "space_group": "C2/c", "share_of_atoms": 0.562, "formation_energy_eV_per_atom": -1.197, "structure_is_from": "Alexandria"}, {"formula": "Ba3FeN3", "space_group": "P6_3/m", "share_of_atoms": 0.219, "formation_energy_eV_per_atom": -0.741, "structure_is_from": "the Materials Project"}, {"formula": "LaN", "space_group": "I4mm", "share_of_atoms": 0.125, "formation_energy_eV_per_atom": -1.531, "structure_is_from": "our own calculations"}, {"formula": "BaN2", "space_group": "C2/c", "share_of_atoms": 0.094, "formation_energy_eV_per_atom": -0.68, "structure_is_from": "the Materials Project"}], "energy_above_that_mixture_meV_per_atom": 86}, "notes_on_the_results": {"notes": ["The states at the Fermi level are averaged over about 0.1 eV. Its bands overlap so little that this average may be what gives it most of them, so they and the Sommerfeld coefficient are only rough.", "Through its 8 N, Ba shares faces with 2 Ba, edges with 10 La and 3 Fe, and corners with 2 Ba, 4 La and 2 Fe. Through its 6 N, La shares edges with 5 Ba, 5 La and 2 Fe, and corners with 2 Ba, 3 La (La–N–La 175 to 180°) and 1 Fe. Through its 4 N, Fe shares edges with 3 Ba and 4 La, and corners with 2 Ba, 2 La and 2 Fe (Fe–N–Fe 134°).", "The formation energy is relative to bcc Ba, double hcp La, ferromagnetic bcc Fe and N₂ molecules.", "The LaN in the mixture lies 12 meV per atom below a measured form, which is in space group Fm-3m (COD 1537959).", "Any gap is under 0.05 eV, as the valence and conduction bands touch or nearly do.", "Its bands, in r²SCAN, touch or overlap only slightly, and that functional can close a real gap."]}, "run_times": {"relaxation_and_ground_state": ["The learned potential PET-OMat, first guess at the structure, which DFT may not use (16 atoms): 11 s on 4 vCPUs (AMD EPYC).", "r²SCAN single point, 2 runs (16 atoms): 18 s (180 k-points, light settings) and 26 s (48 k-points, spin-polarised) on 4 vCPUs (AMD EPYC).", "r²SCAN single point, 14 runs (spin-polarised): from 13 s (16 atoms, 160 k-points, light settings) to 65 s (64 atoms, 40 k-points, light settings) on 16 vCPUs (AMD EPYC), summing to 7.4 min.", "r²SCAN relaxation, 2 runs (spin-polarised): 36 s (16 atoms, 180 k-points, 7 steps) and 60 s (32 atoms, 90 k-points, 6 steps) on 16 vCPUs (AMD EPYC).", "r²SCAN single point with band energies, 2 runs (32 atoms, 168 k-points, spin-polarised): 85 s (bands at 21 k-points) and 2.6 min (bands at 127 k-points) on 16 vCPUs (AMD EPYC).", "Together these used 3.5 vCPU-hours."]}}